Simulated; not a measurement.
{"formula": "Ac2RhSi3", "space_group": "Fmmm", "property": "relaxed structure and formation energy", "method": {"name": "r²SCAN", "program": "dft", "known_error": "On alloys and other crystals with few anions or none in our tests, it missed measured formation enthalpies by 0.05 eV per atom and volumes by 1.5% on average."}, "notes": ["A learned potential took the relaxation's first steps, and DFT finished it. No distortion of lower symmetry was looked for, except any that an order of spins or orbitals brings, so the crystal may be unstable against one.", "The values with spin–orbit coupling rest on a further run, with no atom moved. All the others leave it out.", "The hull is built from a list of measured and predicted phases of these elements, in the same method. Most of those were relaxed by a learned potential and then loosely by DFT, which in a few left the potential's cell as it was.", "In our tests the cohesive energies of 22 transition metals missed by 0.4 eV per atom on average, and a compound carries its elements' errors in proportion.", "The states at the Fermi level are averaged over about 0.1 eV.", "A label such as Ac1 counts that element's sites, in the structure's order.", "The formation energy is relative to fcc Ac, fcc Rh and diamond Si.", "Actinium has no stable isotope, so this crystal is radioactive."], "values": {"formation_energy_eV_per_atom": -0.893, "energy_above_hull_meV_per_atom": 7, "cohesive_energy_eV_per_atom": 5.31, "band_gap_eV": 0.0, "states_at_fermi_level_per_eV_per_atom": 0.28, "unenhanced_sommerfeld_coefficient_mJ_per_K2_per_mol_of_atoms": 0.67, "density_g_per_cm3": 7.55, "volume_Å3_per_atom": 23.49, "magnetic_order": "none", "formation_energy_with_spin_orbit_eV_per_atom": -0.895, "band_gap_with_spin_orbit_eV": 0.0, "states_at_fermi_level_with_spin_orbit_per_eV_per_atom": 0.27, "dimensions_of_bonding": 3, "is_polar": false, "nearest_neighbours_Å": {"Rh–Si": 2.43, "Si–Si": 2.44, "Ac–Rh": 3.32, "Ac–Si": 3.32}, "neighbours": {"Ac1": "8 Si (4 at 3.33 and 4 at 3.34 Å) and 4 Rh at 3.34 Å", "Ac2": "2 Rh at 3.32 Å and 10 Si (4 at 3.32 and 6 at 3.36 Å)", "Rh": "3 Si (1 at 2.43 and 2 at 2.44 Å) and 6 Ac (2 at 3.32 and 4 at 3.34 Å)", "Si1": "1 Rh at 2.43 Å, 2 Si at 2.44 Å and 6 Ac (4 at 3.34 and 2 at 3.36 Å)", "Si2": "2 Si at 2.44 Å, 1 Rh at 2.44 Å and 6 Ac (2 at 3.32, 2 at 3.33 and 2 at 3.36 Å)"}, "lowest_mixture_of_other_formulas": [{"formula": "Ac10Si17", "space_group": "Imm2", "share_of_atoms": 0.529, "formation_energy_eV_per_atom": -0.633, "structure_is_by_analogy": true}, {"formula": "AcRhSi", "space_group": "P2_13", "share_of_atoms": 0.324, "formation_energy_eV_per_atom": -1.023, "structure_is_by_analogy": true}, {"formula": "AcRh2Si2", "space_group": "P2_1/c", "share_of_atoms": 0.147, "formation_energy_eV_per_atom": -1.072, "structure_is_by_analogy": true}], "energy_above_that_mixture_meV_per_atom": -69}, "structure": {"cell": {"a": 8.457, "b": 9.13, "c": 14.605}, "sites": [["Ac", "8f", 0.25, 0.25, 0.25], ["Ac", "8h", 0, 0.2468, 0], ["Rh", "8i", 0, 0, 0.1665], ["Si", "8i", 0, 0, 0.333], ["Si", "16n", 0.2496, 0, 0.4163]], "relaxed_in": "r²SCAN", "before_relaxation": {"source": "a calculated one from the Alexandria database", "space_group": "Fmmm", "cell": {"a": 8.47, "b": 9.085, "c": 14.61}, "sites": [["Ac", "8f", 0.25, 0.25, 0.25], ["Ac", "8h", 0, 0.2462, 0], ["Rh", "8i", 0, 0, 0.1665], ["Si", "8i", 0, 0, 0.3338], ["Si", "16n", 0.2483, 0, 0.4166]]}}, "notes_on_the_results": {"notes": ["The crystal lies 7 meV per atom above another structure of this formula, one built by analogy in space group P6/mmm. That structure has a formation energy of −0.900 eV per atom and 23.4 Å³ per atom, and is listed with 12 atoms in its primitive cell. On its own mesh of k-points, that structure's gap is zero in r²SCAN.", "No lower state came from starting with parallel spins.", "It has no gap, as the valence and conduction bands overlap, by at least 0.47 eV.", "With spin–orbit coupling it has no gap, as the valence and conduction bands overlap by at least 0.46 eV. Without it there is none, as they overlap by at least 0.47 eV. The two overlaps come from different k-points, so a change in them needn't all be the coupling's."]}, "run_times": {"relaxation_and_ground_state": ["The learned potential PET-MAD, first guess at the structure, which DFT may not use (12 atoms): 15 s on 4 vCPUs (AMD EPYC).", "r²SCAN single point, 4 runs (12 atoms): from 28 s (128 k-points, light settings) to 98 s (128 k-points, spin-polarised, light settings) on 4 vCPUs (Intel Xeon), summing to 3.9 min.", "r²SCAN single point (12 atoms, 360 k-points): 21 s on 16 vCPUs (Intel Xeon).", "r²SCAN relaxation (12 atoms, 147 k-points, 6 steps): 58 s on 16 vCPUs (Intel Xeon).", "r²SCAN single point with band energies, 4 runs (12 atoms, 189 k-points): from 15 s (bands at 31 k-points) to 62 s (bands at 452 k-points) on 16 vCPUs (Intel Xeon), summing to 1.9 min.", "r²SCAN single point with density of states (12 atoms, 75 k-points, 600-point k-mesh for the density of states): 19 s on 16 vCPUs (Intel Xeon).", "r²SCAN+SOC single point with density of states (12 atoms, 75 k-points, 600-point k-mesh for the density of states): 4.6 min on 16 vCPUs (Intel Xeon).", "r²SCAN+SOC single point with band energies (12 atoms, 75 k-points, bands at 13 k-points): 55 s on 16 vCPUs (Intel Xeon).", "Together these used 2.7 vCPU-hours."]}}